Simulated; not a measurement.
{"formula": "MnScO3", "space_group": "P6_3cm", "property": "a calculation that gave no result", "of": {"calculation": "magnetocrystalline anisotropy", "settings": {"functional": "r2SCAN", "self-consistent": false}}, "method": {"name": "magnetocrystalline anisotropy, for the crystal as relaxed in r²SCAN+U (U = 1.7 eV on Mn)", "program": "dft"}, "notes": ["The remaining notes are on the crystal's structure and ground state.", "In our tests on oxides, the gap in r²SCAN with a U missed measured ones by 0.5 eV on average, and was about as often too wide as too narrow.", "r²SCAN+U can choose the wrong magnetic order, or give one to a crystal that really has none."], "structure": {"cell": {"a": 5.838, "c": 11.18}, "sites": [["Mn", "6c", 0.3331, 0, 0], ["Sc", "2a", 0, 0, 0.2247], ["Sc", "4b", "1/3", "2/3", 0.2703], ["O", "2a", 0, 0, 0.0319], ["O", "4b", "1/3", "2/3", 0.4736], ["O", "6c", 0.3017, 0, 0.832], ["O", "6c", 0.366, 0, 0.1671]], "relaxed_in": "r²SCAN+U (U = 1.7 eV on Mn)", "starting_structure": "a calculated one from the Materials Project"}, "ground_state": {"method": "r²SCAN+U", "program": "dft", "energy_above_hull_meV_per_atom": 0, "magnetic_order": "ferrimagnetic"}, "notes_on_the_results": {"notes": ["The anisotropy is not settled, since the spins' response to spin–orbit coupling comes out unstable. An unstable response may be the method's fault, or the calculated collinear order may be no minimum."]}, "run_times": {"this_calculation": ["r²SCAN single point with force-theorem magnetic anisotropy, stopped by an error, 3 runs (30 atoms, 32 k-points, spin-polarised): 45 s to 1.9 min each on 16 vCPUs (AMD EPYC), summing to 4.0 min."]}}